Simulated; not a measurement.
{"formula": "YbRuIrGe2", "space_group": "I-4m2", "property": "relaxed structure and formation energy", "method": {"name": "r²SCAN", "program": "dft", "known_error": "On alloys and other crystals with few anions or none in our tests, it missed measured formation enthalpies by 0.05 eV per atom and volumes by 1.5% on average. Its competing phases and elements may have used any of our builds. Put on one zero, their energies agreed within 0.13 meV per atom in nine of ten, but about one magnetic run in fifty ended in another state."}, "notes": ["A learned potential took the relaxation's first steps, and DFT finished it. No distortion of lower symmetry was looked for, except any that an order of spins or orbitals brings, so the crystal may be unstable against one.", "The values with spin–orbit coupling rest on a further run, with no atom moved and the spins started along c. All the others leave it out.", "The hull is built from a list of measured and predicted phases of these elements, in the same method. Most of those were relaxed by a learned potential and then loosely by DFT, which in a few left the potential's cell as it was.", "In our tests the cohesive energies of 22 transition metals missed by 0.4 eV per atom on average, and a compound carries its elements' errors in proportion.", "The states at the Fermi level are averaged over about 0.1 eV.", "The formation energy is relative to fcc Yb, hcp Ru, fcc Ir and diamond Ge.", "Our list of phases has no other structure of this formula, so none was compared.", "r²SCAN binds trivalent Yb too weakly, by about 0.6 eV for each Yb atom beyond its usual error, and divalent YbCl₂ by 0.4, in our tests against measurement. It also puts Yb's filled 4f levels too high, which narrows the gap of a compound of divalent Yb or closes it."], "caution": "Some of these results are doubtful; see the notes after them.", "structure": {"cell": {"a": 4.194, "c": 10.026}, "sites": [["Yb", "2a", 0, 0, 0], ["Ru", "2c", 0, 0.5, 0.25], ["Ir", "2d", 0, 0.5, 0.75], ["Ge", "4e", 0, 0, 0.3726]], "relaxed_in": "r²SCAN", "before_relaxation": {"source": "a calculated one from the Open Quantum Materials Database", "space_group": "I-4m2", "cell": {"a": 4.211, "c": 10.157}, "sites": [["Yb", "2a", 0, 0, 0], ["Ru", "2c", 0, 0.5, 0.25], ["Ir", "2d", 0, 0.5, 0.75], ["Ge", "4e", 0, 0, 0.3731]]}}, "values": {"formation_energy_eV_per_atom": -0.73, "energy_above_hull_meV_per_atom": 0, "cohesive_energy_eV_per_atom": 5.37, "band_gap_eV": 0.0, "states_at_fermi_level_per_eV_per_atom": 0.79, "unenhanced_sommerfeld_coefficient_mJ_per_K2_per_mol_of_atoms": 1.87, "density_g_per_cm3": 11.52, "volume_Å3_per_atom": 17.64, "magnetic_order": "ferromagnetic", "kind_of_order_is_decided_in_this_method": false, "net_moment_μB_per_formula_unit": 0.22, "formation_energy_with_spin_orbit_eV_per_atom": -0.73, "band_gap_with_spin_orbit_eV": 0.0, "states_at_fermi_level_with_spin_orbit_per_eV_per_atom": 1.3, "dimensions_of_bonding": 3, "is_polar": false, "nearest_neighbours_Å": {"Ir–Ge": 2.43, "Ru–Ge": 2.43, "Yb–Ge": 3.23}, "neighbours": {"Yb": "8 Ge at 3.23 Å, 4 Ru at 3.27 Å and 4 Ir at 3.27 Å [2 more Ge at 3.74 Å]", "Ru": "4 Ge at 2.43 Å, 4 Ir at 2.97 Å and 4 Yb at 3.27 Å", "Ir": "4 Ge at 2.43 Å, 4 Ru at 2.97 Å and 4 Yb at 3.27 Å", "Ge": "2 Ru at 2.43 Å, 2 Ir at 2.43 Å, 1 Ge at 2.56 Å and 4 Yb at 3.23 Å [1 more Yb at 3.74 Å]"}, "lowest_mixture_of_other_formulas": [{"formula": "YbIr2Ge2", "space_group": "I4/mmm", "share_of_atoms": 0.5, "formation_energy_eV_per_atom": -0.782, "structure_is_by_analogy": true}, {"formula": "YbRu2Ge2", "space_group": "I4/mmm", "share_of_atoms": 0.5, "formation_energy_eV_per_atom": -0.614, "structure_is_from": "the Materials Project"}], "energy_above_that_mixture_meV_per_atom": -32}, "notes_on_the_results": {"notes": ["The relaxed crystal is itself among the listed phases, one built by analogy with a form of LaRuIrGe₂.", "The magnetic order is undecided, since the lowest states are too close to rank with confidence. DFT often gives a metal weak moments that the real one lacks, so this one's may not be real.", "Spin–orbit coupling's change in the states at the Fermi level is so large that it may come from a sharp peak in the density of states, and is then unreliable."]}, "run_times": {"relaxation_and_ground_state": ["The learned potential PET-MAD, first guess at the structure, which DFT may not use (5 atoms): 10 s on 4 vCPUs (Intel Xeon).", "r²SCAN single point, 2 runs (spin-polarised): 38 s (5 atoms, 128 k-points) and 2.3 min (10 atoms, 196 k-points, light settings) on 4 vCPUs (Intel Xeon).", "r²SCAN single point (10 atoms, 576 k-points, spin-polarised): 5.6 min on 16 vCPUs (Intel Xeon).", "r²SCAN relaxation (5 atoms, 400 k-points, spin-polarised, 8 steps): 40 s on 4 vCPUs (Intel Xeon).", "r²SCAN single point, 8 runs: from 8 s (5 atoms, 400 k-points, light settings) to 89 s (10 atoms, 216 k-points, spin-polarised, light settings) on 4 vCPUs (Intel Xeon), summing to 5.2 min.", "r²SCAN single point (10 atoms, 256 k-points, spin-polarised, light settings): 31 s on 16 vCPUs (Intel Xeon).", "r²SCAN single point with band energies (5 atoms, 1,152 k-points, bands at 210 k-points, spin-polarised): 41 s on 16 vCPUs (Intel Xeon).", "r²SCAN single point with density of states (5 atoms, 243 k-points, 1,944-point k-mesh for the density of states, spin-polarised): 87 s on 4 vCPUs (Intel Xeon).", "r²SCAN+SOC single point with density of states (5 atoms, 243 k-points, 1,944-point k-mesh for the density of states): 31 s on 16 vCPUs (Intel Xeon).", "Together these used 2.6 vCPU-hours."]}}